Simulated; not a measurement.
{"formula": "LaAu2Al4Ge", "space_group": "P4/nmm", "property": "optical response and colour of a metal", "method": {"name": "r²SCAN", "program": "dft", "known_error": "In our tests on 21 metals, its reflectance near 633 nm missed the measured one by 4 percentage points in the median, but by 19 to 28 in copper, TiN and AuAl₂, and in an earlier test by 38 in VN."}, "notes": ["The spectrum is that of independent particles, without local fields or spin–orbit coupling. The free electrons' damping isn't calculated, but taken as 0.1 eV. The transitions between bands are smeared by 0.1 eV, and their lifetimes, which would smooth peaks and dips, are left out.", "A reflectance is a flat surface's at normal incidence, and the colour is that of its mirror reflection in daylight. They and ε are means over polarisations. The film is free-standing and has that mean ε, and the sunlight is AM1.5G. The sphere is far smaller than the wavelength, and a value for a range is a mean over photon energy. The dip is the lowest clear local minimum from 390 to 750 nm, and its place is only rough.", "r²SCAN puts the filled d bands of Au too high, so any transitions from them begin too low, in a true metal by some tenths of an eV. r²SCAN misplaces the f levels of La, so the transitions from or to them are unreliable.", "The lowest plasmon is taken as the first energy at which ε₁ rises through zero with an ε₂ under 2, or under 5 if that zero is sharp. The strongest peak of energy loss can lie far higher. Over 8 eV ε₁ often grazes zero, so the plasmon can be many eV wide, and another zero could have counted. Its energy hasn't been tested against measurement."], "structure": {"origin_choice": 2, "cell": {"a": 6.13, "c": 8.302}, "sites": [["La", "2a", 0.75, 0.25, 0], ["Au", "2b", 0.75, 0.25, 0.5], ["Au", "2c", 0.25, 0.25, 0.1577], ["Al", "8j", 0.0032, 0.0032, 0.3264], ["Ge", "2c", 0.25, 0.25, 0.8501]], "relaxed_in": "r²SCAN", "starting_structure": "a guess, made by putting other elements into another crystal's structure, and relaxing or resizing it with learned potentials"}, "values": {"unscreened_plasma_energy_of_free_electrons_eV": 4.07, "least_unscreened_plasma_energy_over_polarisations_eV": 3.05, "polarisation_of_plasmon_and_onset": "across c", "lowest_plasmon_eV": 14.53, "interband_onset_eV": null, "reflectance_percent": {"450 nm": 50, "550 nm": 49, "633 nm": 47, "650 nm": 47}, "permittivity_at_633_nm": {"ε1": 5.9, "ε2": 17}, "dip_in_reflectance": {"wavelength_nm": 650, "reflectance_percent": 47}, "interband_ε2": {"0.5 eV": 53, "0.75 eV": 40, "1 eV": 25, "1.25 eV": 21, "1.5 eV": 17, "2 eV": 17, "3 eV": 21, "5 eV": 7.3}, "colour_CIELAB": {"L*": 75, "a*": -1, "b*": -2, "C*": 2}, "sunlight_absorbed_by_an_opaque_piece_percent": 45, "daylight_through_a_10_nm_film_percent": 24, "width_of_hyperbolic_range_eV": 0.0, "absorption_of_a_small_sphere_in_water_um2_per_um3": {"400 to 700 nm": 12, "700 to 1350 nm": 6.5}, "mean_interband_ε2_from_800_to_2500_nm": 30}, "ground_state": {"method": "r²SCAN", "program": "dft", "energy_above_hull_meV_per_atom": 0, "magnetic_order": "none"}, "notes_on_the_results": {"notes": ["The free electrons' plasma energy is 4.07 eV (4.5 across c and 3.0 along c). The plasmon is given for light polarised across c, where the crystal conducts best. That polarisation's ε₁ first rises through zero at 1.52 eV, but with an ε₂ of 16 that is too damped to count as a plasmon. The lowest zero that is sharp, or has little loss, is the plasmon at 14.53 eV.", "Up to 8 eV, the mean ε₂ of the transitions between bands has a local peak of 22 at 2.9 eV. For light polarised across c, the ε₂ of the transitions between bands is already over 1 at 0.3 eV, the lowest energy that is looked at, so no onset is given. A clear window, in which it stays under 1 just above the plasmon, is looked for only where the plasmon lies under 5 eV.", "The absorption of a small sphere of it in water has no strong, clear peak between 0.5 and 5 eV, but rises to 69 μm² per μm³ by 5 eV. The sphere's plasmon needs ε₁ near −3.5 and a small ε₂.", "From 0.95 eV to 1.51 eV, ε₁ is negative for one polarisation and positive for another, and that is the widest of several such stretches. But to count as hyperbolic it has to be larger in size than ε₂ in both, and no such range is 0.05 eV wide. Within that stretch it comes nearest at 1.12 eV, where ε is −12 + 25i across c and 10 + 21i along c."]}, "run_times": {"this_property": ["r²SCAN single point with independent-particle optics (16 atoms, 192 k-points, 48-point k-mesh for the optics, 190 bands, k·p interpolation between the k-points): 1.7 min on 4 vCPUs (AMD EPYC)."]}}